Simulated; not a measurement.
{"formula": "La6BiSb2Se3", "space_group": "C2/m", "property": "plasma frequency and Fermi velocity", "method": {"name": "r²SCAN+rVV10", "program": "The DFT code and BoltzTraP2 26.3.1", "known_error": "In our tests on 28 metals, its plasma frequencies missed the measured ones by 13% in the median and were mostly too high, most of all in the magnets Fe and FeSn, at 1.7 and 2.6 times the measured."}, "notes": ["BoltzTraP2 interpolated the bands from 10550 irreducible k-points. The sums over the Fermi surface are at 300 K, without spin–orbit coupling. The plasma frequency is Drude's, unscreened. All electrons are taken to have one mean free path λ, which isn't calculated. Correlations that make electrons heavier are left out."], "structure": {"cell": {"a": 19.464, "b": 4.485, "c": 8.921, "beta": 102.84}, "sites": [["La", "4i", 0.1646, 0, 0.5883], ["La", "4i", 0.1705, 0, 0.0793], ["La", "4i", 0.498, 0, 0.2603], ["Bi", "2a", 0, 0, 0], ["Sb", "4i", 0.3333, 0, 0.6669], ["Se", "2c", 0, 0, 0.5], ["Se", "4i", 0.3339, 0, 0.1667]], "relaxed_in": "r²SCAN+rVV10", "starting_structure": "a calculated one from the Alexandria database"}, "values": {"plasma_frequency_eV": 3.39, "rms_fermi_velocity_1e5_m_per_s": 5.63, "resistivity_times_mean_free_path_1e-16_ohm_m2": 24.9, "lowest_plasma_frequency_eV": 3.22, "highest_plasma_frequency_eV": 3.68, "resistivity_times_mean_free_path_along_best_axis_1e-16_ohm_m2": 21.3, "resistivity_times_mean_free_path_along_worst_axis_1e-16_ohm_m2": 27.7}, "ground_state": {"method": "r²SCAN+rVV10", "program": "dft", "energy_above_hull_meV_per_atom": 10, "magnetic_order": "none"}, "notes_on_the_results": {"notes": ["The plasma frequency is 3.68 eV along [10−1], 3.25 at 23° from the normal to the ab plane and 3.22 along b, with a root mean square of 3.39. On their own k-mesh, these sums have 0.44 states per eV and atom at the Fermi level.", "The resistivity times λ is 21.3 × 10⁻¹⁶ Ω m² at 6° from [10−1], 26.8 at 28° from the normal to the ab plane and 27.7 along b, with a harmonic mean of 24.9."]}, "run_times": {"this_property": ["r²SCAN+rVV10 single point with band energies, 19 runs (12 atoms, 135 k-points): from 18 s (bands at 176 k-points) to 2.6 min (bands at 1,507 k-points) on 16 vCPUs, summing to 26 min.", "BoltzTraP2, band interpolation and Boltzmann transport, 4 runs (12 atoms, 5 bands): from 3 s (457 irreducible k-points) to 9 s (1,171 irreducible k-points) on 4 vCPUs (Intel Xeon), summing to 20 s.", "BoltzTraP2, band interpolation and Boltzmann transport, 2 runs (12 atoms, 5 bands): 37 s (3,554 irreducible k-points) and 5.2 min (10,550 irreducible k-points) on 32 vCPUs (Intel Xeon).", "Together these used 10 vCPU-hours."]}}